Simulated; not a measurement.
{"formula": "Mo6GaAl", "space_group": "Pm-3", "property": "plasma frequency and Fermi velocity", "method": {"name": "r²SCAN", "program": "The DFT code and BoltzTraP2 26.3.1", "known_error": "In our tests on 28 metals, its plasma frequencies missed the measured ones by 13% in the median and were mostly too high, most of all in the magnets Fe and FeSn, at 1.7 and 2.6 times the measured."}, "notes": ["BoltzTraP2 interpolated the bands from 680 irreducible k-points. The sums over the Fermi surface are at 300 K, without spin–orbit coupling. The plasma frequency is Drude's, unscreened. All electrons are taken to have one mean free path λ, which isn't calculated. Correlations that make electrons heavier are left out."], "structure": {"cell": {"a": 4.942}, "sites": [["Mo", "6f", 0.2502, 0, 0.5], ["Ga", "1a", 0, 0, 0], ["Al", "1b", 0.5, 0.5, 0.5]], "relaxed_in": "r²SCAN", "starting_structure": "a calculated one from the Open Quantum Materials Database"}, "values": {"plasma_frequency_eV": 4.22, "rms_fermi_velocity_1e5_m_per_s": 4.68, "resistivity_times_mean_free_path_1e-16_ohm_m2": 13.8}, "ground_state": {"method": "r²SCAN", "program": "dft", "energy_above_hull_meV_per_atom": 0, "magnetic_order": "none"}, "notes_on_the_results": {"notes": ["On their own k-mesh, these sums have 0.47 states per eV and atom at the Fermi level."]}, "run_times": {"this_property": ["r²SCAN single point with band energies, 2 runs (8 atoms, 432 k-points): 9 s (bands at 48 k-points) and 12 s (bands at 119 k-points) on 4 vCPUs (AMD EPYC).", "r²SCAN single point with band energies, 5 runs (8 atoms, 432 k-points): from 8 s (bands at 238 k-points) to 11 s (bands at 320 k-points) on 16 vCPUs (AMD EPYC), summing to 49 s.", "BoltzTraP2, band interpolation and Boltzmann transport, 4 runs (8 atoms): from 3 s (5 bands, 119 irreducible k-points) to 8 s (6 bands, 680 irreducible k-points) on 4 vCPUs, summing to 23 s.", "Together these used 16 vCPU-minutes."]}}